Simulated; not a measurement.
{"formula": "K3GdP2", "space_group": "Ibam", "property": "refractive index and optical absorption", "method": {"name": "r²SCAN+rVV10 by independent particles, moved to HSE06's gap, without excitons, local fields, phonons or spin–orbit coupling", "program": "dft", "known_error": "We have no test on magnets, and in our tests on 54 other crystals with direct gaps over 1.2 eV, it missed the refractive index measured below the gap by 3% on average."}, "notes": ["In a magnet one shift for all transitions is crude, and those within an ion's own shell, which colour many such crystals, are missing. r²SCAN+rVV10 misplaces the f levels of Gd, so the transitions from or to them are unreliable.", "The onsets share the error of HSE06's gap. In our tests on 150 semiconductors to which it gave 1 to 4 eV, HSE06 missed the measured gap by 0.3 eV on average, and was up to about 1 eV too narrow in ionic ones.", "The remaining notes are on the crystal's structure and ground state.", "The gap in r²SCAN+rVV10 is typically 20 to 30% too narrow, by our tests.", "r²SCAN+rVV10 can choose the wrong magnetic order, or give one to a crystal that really has none."], "caution": "Some of these results are doubtful; see the notes after them.", "values": {"refractive_index_at_long_wavelengths": 2.31, "electronic_permittivity": 5.36, "refractive_index_at_589_nm": 2.75, "refractive_index_at_589_nm_by_polarisation": {"along a": 2.63, "along b": 2.73, "along c": 2.9}, "birefringence_at_long_wavelengths": 0.185, "birefringence_at_589_nm": 0.264, "abbe_number": null, "onset_of_direct_absorption_at_1_per_μm_eV": 2.16, "onset_above_band_gap_eV": 0.43, "onset_of_direct_absorption_at_10_per_μm_eV": 2.65, "direct_absorption_at_589_nm_per_μm": 0.27, "efficiency_of_an_ideal_solar_cell_0.5_μm_thick_by_direct_absorption_percent": 15.6}, "structure": {"cell": {"a": 7.742, "b": 14.922, "c": 7.138}, "sites": [["K", "4a", 0, 0, 0.25], ["K", "8j", 0.2101, 0.3071, 0], ["Gd", "4b", 0.5, 0, 0.25], ["P", "8j", 0.1958, 0.5987, 0]], "relaxed_in": "r²SCAN+rVV10", "starting_structure": "a calculated one from the Open Quantum Materials Database"}, "ground_state": {"method": "r²SCAN+rVV10", "program": "dft", "energy_above_hull_meV_per_atom": 57, "magnetic_order": "ferromagnetic", "kind_of_order_is_decided_in_this_method": false}, "notes_on_the_results": {"notes": ["Every transition is moved up by 0.28 eV, which makes the least direct gap 1.73 eV, as in HSE06. That is also its band gap.", "The transition across r²SCAN+rVV10's least direct gap, at Γ, is forbidden or nearly so: its Kane energy 2|p|²/m is under 0.01 eV. The first transition at that point whose mean Kane energy is 1 eV or more lies 0.56 eV higher.", "Direct absorption that is under 1 per μm, but can still matter in a thick piece, begins at the least direct gap of 1.73 eV.", "Some polarisation reaches 1 per μm at 2.14 eV, and at 2.28 eV all of them do, a spread of 0.14 eV. By axis, it is first reached at 2.14 eV along a, 2.15 eV along b and 2.28 eV along c.", "Up to 9 eV, the mean ε₂, smoothed by 0.1 eV, has a peak of 8.0 at 4.1 eV.", "Light of 589 nm lies above the direct gap, so the index there is the real part of a complex one, which we haven't tested and which can change fast with the wavelength. The mean index rises by 0.3773 from 656 to 486 nm, for an Abbe number of 4.7, which doesn't count, since the crystal absorbs at or near those wavelengths.", "Sunlight (AM1.5G) offers 21.6 mA/cm² above the band gap of 1.73 eV, of which a film 500 nm thick on a mirror, with no reflection at its front, absorbs 11.9. With only the radiative loss of a perfect absorber with that gap, a film's efficiency would be 15.6%.", "The remaining notes are on the crystal's structure and ground state.", "The magnetic order is undecided, since the lowest states are too close to rank with confidence.", "The gap depends on the order: in r²SCAN+rVV10 and on the same k-points, another state, with opposed spins and no net moment, has a gap that is 0.05 eV wider."]}, "run_times": {"this_property": ["HSE06 single point with band energies (12 atoms, 16 k-points, bands at 1 k-point, spin-polarised): 46 s on 16 vCPUs (Intel Xeon).", "PBEsol+U single point (12 atoms, 9 k-points, spin-polarised): 8 s on 4 vCPUs (Intel Xeon).", "HSE06 single point (12 atoms, 16 k-points, spin-polarised): 13 s on 16 vCPUs (AMD EPYC).", "r²SCAN+rVV10 single point with independent-particle optics (12 atoms, 128 k-points, 157 bands, k·p interpolation between the k-points, spin-polarised): 71 s on 16 vCPUs (Intel Xeon).", "r²SCAN+rVV10 single point with independent-particle optics (12 atoms, 128 k-points, 1 k-point for the optics, 45 empty bands, spin-polarised): 40 s on 16 vCPUs (AMD EPYC).", "Together these used 46 vCPU-minutes."]}}